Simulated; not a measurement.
{"formula": "Sr2ScGaS5", "space_group": "Cmc2_1", "property": "doping limits", "method": {"name": "r²SCAN supercells of the charged native defects, at one k-point, corrected for their size, and set against HSE06's band edges", "program": "VASP 6.6.1, with our DFT code for the band edges and the permittivity, and pydefect 0.10.1 for the correction", "known_error": "Where two crystals' limits differed by 0.75 eV or more, the one with the lower value had reached the higher measured carrier density in 26 of 26 p-type pairs, mostly against three oxides, and 36 of 47 n-type ones, and in wide gaps the limits can be too hopeful by 0.7 eV or more."}, "notes": ["The limits are from vacancies of Sr, Sc, Ga and S; interstitial Sr, Sc, Ga and S; the antisites S on Sr, S on Sc, S on Ga, Sr on S, Sc on S, Sc on Sr, Ga on S, Ga on Sr, Sr on Sc, Sr on Ga and Ga on Sc. Of the sites of S, only three were calculated. Net charges are in brackets, with any spin. With its electrons paired, each is taken at its usual charges, or, if it has none, at growing charges of both signs, up to one that is too great for it, and beyond 4 only as far as its ions' full charges lead. Unpaired electrons are tried where one of those states has a level for them. A listed state needn't be the defect's stable one anywhere in the gap, and at a high charge may include carriers that the host traps beside it. The supercell has 54 atoms, and its images lie 10.5 Å apart. There, at one mean-value k-point, away from Γ, VASP relaxed 174 defect structures with PBEsol, and then, with r²SCAN, each defect's best at each charge that it held. A relaxation stops, often at its first step in the second functional, once it is predicted to gain under 4 meV more in the first or 8 meV in the second, and that gain is counted. One that runs out of steps may have up to 50 meV left. The size correction (after Kumagai and Oba) uses a static permittivity of 12.9 to 14.4 by axis.", "A limit is the Fermi level at which the first of these native defects costs nothing, and says nothing of whether a dopant dissolves or is shallow.", "The remaining notes are on the crystal's structure and ground state.", "The gap in r²SCAN is typically 20 to 30% too narrow, by our tests."], "caution": "Some of these results are doubtful; see the notes after them.", "values": {"host_band_gap_eV": 2.93, "p_type_limit_above_valence_band_eV": 0.02, "n_type_limit_below_conduction_band_eV": 0.07, "growth_for_these_limits": "the best for each doping", "are_only_lower_bounds": true}, "structure": {"cell": {"a": 3.861, "b": 17.436, "c": 12.265}, "sites": [["Sr", "4a", 0, 0.1177, 0], ["Sr", "4a", 0, 0.1299, 0.3634], ["Sc", "4a", 0, 0.2101, 0.6566], ["Ga", "4a", 0, 0.4404, 0.2476], ["S", "4a", 0, 0.0502, 0.6421], ["S", "4a", 0, 0.2919, 0.0191], ["S", "4a", 0, 0.3131, 0.3046], ["S", "4a", 0, 0.3509, 0.678], ["S", "4a", 0, 0.4989, 0.9062]], "relaxed_in": "r²SCAN", "starting_structure": "a calculated one from the Alexandria database"}, "ground_state": {"method": "r²SCAN", "program": "our DFT code", "energy_above_hull_meV_per_atom": 13, "magnetic_order": "none"}, "notes_on_the_results": {"notes": ["Aligned by the mean electrostatic potential, HSE06's valence-band top lies 0.39 eV below r²SCAN's, and its conduction-band bottom 0.26 eV above r²SCAN's, whose gap is 2.29 eV with the supercell's settings. The chemical potentials are bounded by the crystal's competing phases, calculated in our DFT code with r²SCAN at 0 K. Any lower form of its own formula is ignored. These energies put the crystal 13 meV per atom above its competing phases of other formulas, which is within the functional's error, so it is taken as level with them, which narrows the chemical potentials' range or fixes them.", "p-type limit: 0.02 eV, counted from the valence-band top into the gap. With the Fermi level there, Sc on Sr (+) costs nothing. The mean of this limit and that from DD-RSH-CAM's edge is too near zero to tell whether p-type doping is hindered. This is with chemical potentials, counted from the elements at 0 K, of −4.93 eV for Sr, −5.63 eV for Sc, −2.36 eV for Ga and 0.00 eV for S, in equilibrium with elemental S, solid SrS from the Materials Project, solid SrGa₂S₄ from the Materials Project and solid SrSc₂S₄ from the Materials Project.", "In that growth, with the Fermi level at the valence-band top, the formation energies, in the order in which the donors would pin it, are −0.02 eV for Sc on Sr (+), −0.01 eV for the S vacancy (2+), 0.08 eV for interstitial Ga (3+), 0.40 eV for S on Sr (2+), 0.66 eV for interstitial Sc (3+), 0.25 eV for S on Ga (+), 0.32 eV for S on Sc (+), 1.77 eV for Ga on S (5+), 2.04 eV for Sr on S (4+), 2.13 eV for Ga on S (4+, spin 1/2), 3.04 eV for Sc on S (5+), 2.11 eV for Ga on S (3+), 1.48 eV for interstitial Ga (2+, spin 1/2), 0.90 eV for Ga on Sr (+), 3.61 eV for Sc on S (4+, spin 1/2), 2.76 eV for Sr on S (3+, spin 1/2), 2.22 eV for interstitial Sc (2+, spin 1/2), 2.36 eV for interstitial Sr (2+), 3.69 eV for Sc on S (3+), 1.45 eV for S on Sr (+, spin 1/2), 3.30 eV for Ga on S (2+, spin 1/2), 3.53 eV for Sr on S (2+), 4.58 eV for Sc on S (2+, spin 1/2), 2.95 eV for interstitial Ga (+), 3.97 eV for Ga on S (+), 4.55 eV for interstitial Sr (+, spin 1/2), 5.14 eV for Sr on S (+, spin 1/2) and 6.00 eV for Sc on S (+). Where a defect costs more at a greater charge, by these energies it never takes that charge with the Fermi level in the gap. Sc on Sr (+) has 7 S at 2.67 to 3.31 Å, where Sr had 7 S at 3.00 to 3.27 Å.", "n-type limit: 0.07 eV, counted from the conduction-band bottom into the gap. With the Fermi level there, the Sc vacancy (3−) costs nothing. The mean of this limit and that from DD-RSH-CAM's edge is too near zero to tell whether n-type doping is hindered. This is with chemical potentials, counted from the elements at 0 K, of −3.35 eV for Sr, −3.27 eV for Sc, 0.00 eV for Ga and −1.57 eV for S, in equilibrium with elemental Ga, solid SrS from the Materials Project, solid SrGa₂S₄ from the Materials Project and solid SrSc₂S₄ from the Materials Project.", "In that growth, with the Fermi level at the conduction-band bottom, the formation energies, in the order in which the acceptors would pin it, are −0.22 eV for the Sc vacancy (3−), −0.13 eV for the Sr vacancy (2−), 0.09 eV for the Ga vacancy (3−), 0.10 eV for Sr on Sc (−), 0.36 eV for Ga on Sc (2−), 0.23 eV for Ga on Sr (−), 0.95 eV for the S vacancy (2−), 0.48 eV for Ga on Sc (−, spin 1/2), 1.79 eV for Ga on S (3−), 1.26 eV for the Ga vacancy (2−, spin 1/2), 1.32 eV for Ga on S (2−, spin 1/2), 2.73 eV for S on Sr (4−), 1.53 eV for the Sc vacancy (2−, spin 1/2), 4.02 eV for S on Sc (5−), 0.84 eV for Sr on Ga (−), 2.85 eV for S on Sc (3−), 2.99 eV for S on Sr (3−, spin 1/2), 1.04 eV for the S vacancy (−, spin 1/2), 2.33 eV for S on Sr (2−), 1.42 eV for Ga on S (−), 3.06 eV for interstitial S (2−), 3.46 eV for S on Sc (2−, spin 1/2), 2.02 eV for the Sr vacancy (−, spin 1/2), 3.96 eV for S on Sr (−, spin 1/2), 4.07 eV for S on Sc (−) and 4.35 eV for Sc on S (−). Where a defect costs more at a greater charge, by these energies it never takes that charge with the Fermi level in the gap. Around the Sc vacancy (3−), its 6 nearest S (at first 2.47 to 2.79 Å away) move by 0.1 to 0.5 Å outwards.", "HSE06 often falls short in a gap this wide. DD-RSH-CAM, a hybrid whose exact exchange follows the crystal's screening in r²SCAN, puts the band edges 3.6 eV apart, by our DFT code and without spin–orbit coupling. With its edges in place of HSE06's, the same defects would give a p-type limit of 0.29 eV and an n-type limit of 0.44 eV. In our tests on four oxides and nitrides, published n-type limits lay within about 0.2 eV of DD-RSH-CAM's, and three p-type ones between the two hybrids'.", "S on Sr (4+), S on Sr (3+), S on Sc (3+), S on Sc (2+), S on Ga (3+) and S on Ga (2+) are left out, since each doesn't hold that charge here, and takes electrons from the valence band or from distant atoms. Interstitial S (−), S on Sc (4−), Sr on S (2−), Sr on S (−), Sc on S (3−) and Sc on S (2−) are left out, since each doesn't hold that charge here, and gives electrons to the conduction band or to distant atoms. Whether a defect holds a charge was tested only in PBEsol or r²SCAN, so a state that is left out might be held with the Fermi level between r²SCAN's band edge and HSE06's. Both limits lie beyond r²SCAN's own band edges, so such a state could pin the Fermi level sooner.", "A self-trapped hole in the perfect crystal, which isn't counted here, costs nothing with the Fermi level 0.15 eV above the valence-band top, so by this method it pins the Fermi level there first."]}, "run_times": {"this_property": ["Our DFT code, r²SCAN single point (18 atoms, 24 k-points): 8 s on 4 vCPUs (AMD EPYC).", "Our DFT code, HSE06 single point (18 atoms, 24 k-points): 2.7 min on 16 vCPUs (Intel Xeon).", "Our DFT code, r²SCAN single point with band energies (18 atoms, 81 k-points, bands at 4 k-points): 87 s on 4 vCPUs (Intel Xeon).", "Our DFT code, r²SCAN DFPT Γ-point phonons, permittivity and Born charges with their ground state (18 atoms, 40 k-points, further k-points of its own for the field's response): 88 s on 16 vCPUs (AMD EPYC).", "pydefect, finite-size charge corrections, 228 runs: 1 to 3 s each on 4 vCPUs, summing to 8.9 min.", "Our DFT code, r²SCAN DFPT permittivity and Born charges with their ground state (18 atoms, 40 k-points, further k-points of its own for the field's response): 45 s on 16 vCPUs (AMD EPYC).", "Our DFT code, RPA@r²SCAN dielectric matrix at one q-point with its ground state (18 atoms, 3 k-points, 1,722 empty bands, 150 eV screening cutoff): 2.5 min on 16 vCPUs (Intel Xeon).", "Our DFT code, DD-RSH-CAM single point (18 atoms, 24 k-points): 78 s on 16 vCPUs (AMD EPYC).", "Its runs, timed or not, include those on the perfect crystal, and any on an element, but not those behind its hull of competing phases."]}}